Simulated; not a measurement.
{"material": "Pt₃Si on AlGaN₂(0001)", "family": "contacts to nitride semiconductors", "design": {"semiconductor": "AlGaN2", "face": "(0001)", "contact": "Pt3Si"}, "name": "Pt₃Si on AlGaN₂(0001)", "semiconductor": "AlGaN2", "semiconductor_face": "(0001)", "contact": "Pt3Si", "contact_structure": "cementite type", "contact_space_group": "Pnma", "spin": "none, so any magnetic order is left out", "terminating_element": null, "segregated_element": null, "method": "Periodic cells of alternating semiconductor and contact, each with two interfaces and its own orientation of the contact, which takes the strain. The learned potential PET-MAD chose each cell's endings and arrangement. Our DFT code then relaxed all but the semiconductor's middle in r²SCAN (PAW, 480 eV). A barrier joins r²SCAN's Fermi level to the bulk's HSE06 band edges through the electrostatic potential in that middle, with spin–orbit coupling in the valence edge. It is the named face's, and the interface energy is the mean of that face's and the opposite one's. The interface energy is against the bulk semiconductor and the strained contact, whose strain energy is the learned potential's, at the chemical potentials given, which are in the middle of any range that is left free, and against the pure element for any added atoms. That with no reservoir has each cell at the potentials that favour it least, of those that the two crystals allow with the difference between the two mixed elements held as given. A relaxation has settled once its forces are under 0.12 eV/Å and the next step promises under 0.03 eV, or once they are under 0.35 eV/Å and two steps have gained under 0.03 eV.", "check_against_measurements": {"summary": "This method failed its comparison with measurements on such contacts. Against published electron barriers of 13 contacts on GaN and AlN, it was 1.16 eV off (root mean square), though studies of n-type and p-type layers differ by more than that among themselves. Within one study, the difference between two contacts was 1.00 eV off, which is worse than the 0.42 eV of predicting none. AlGaN₂, BN, most compounds and interface energies are unchecked. That comparison came before the search was made to favour stoichiometric faces, and a rerun of most of its cases was still worse than predicting none. The calculated gaps of GaN and AlN are 3.15 and 5.61 eV, against a measured 3.43 (Liu et al., MRS Proceedings) and 6.02 (Physical Review B 82, 075208, 2010). So these values are this method's, and aren't known to be a real contact's.", "properties": {}}, "notes": ["across this face the ordered alloy is a stack of pure planes, and each face is tried with only three of its four endings, so which parent compound's layer the contact meets, and a surplus of up to a plane, needn't be a preference", "on this polar face the barrier is rough, as the potential's slope in the semiconductor's middle is followed in a straight line to the face", "every interface is clean and at 0 K; the search lets the outer 3 to 4 Å of each crystal mix, which for a reactive metal can take up most or all of the contact, as that may be only 11 Å thick", "the search is short and can miss the lowest arrangement, and the barriers have no image lowering or band bending", "the k-mesh is shifted to leave out the zone's centre, so states at a band's very edge aren't sampled; a negative barrier means that the Fermi level lies in the band, and its size is rough", "VASP supplied the band edges' small steps from the k-mesh to the true extrema, and the spin–orbit shift", "the two mixed elements' chemical potentials differ as the energies of formation of AlN and GaN do, or as nearly as the contact allows", "in choosing the cells, any more or less N than a stoichiometric face has was priced at whichever end of the semiconductor's range of chemical potentials favours it least", "AlGaN₂ is an ordered crystal, which stands for the alloy with equal parts", "the search could add or remove outer atoms, so the element that meets the contact needn't be the one that usually ends this face"], "electron_barrier_eV": 2.26, "hole_barrier_eV": 1.92, "hse06_band_gap_eV": 4.18, "interface_energy_J_per_m2": 1.14, "interface_energy_with_no_reservoir_J_per_m2": 1.22, "values_are": "means over the cells", "cells_without_a_result": 0, "barrier_standard_error_eV": 0.19, "barrier_standard_error_is": "from the 0.27 eV by which such a contact's cells usually scatter", "chemical_potentials_against_the_elements_eV": {"Al": -2.6, "Ga": -0.65, "N": -0.65, "Pt": -0.36, "Si": -1.07}, "cells": [{"contact_face": "(011)", "contact_strains_percent": [0.6, -3.7], "area_angstrom2": 51.4, "formula": "Al24Ga30N54Pt40Si14", "electron_barrier_eV": 2.21, "hole_barrier_eV": 1.98, "interface_energy_J_per_m2": 1.07, "rough_electron_barrier_at_the_opposite_face_eV": 1.98, "k_mesh": [6, 4, 1], "largest_force_eV_per_angstrom": 0.076, "relaxation_settled": true, "thickest_mixed_layer_angstrom": 0.0, "contact_atoms": 54, "contact_atoms_over_3.6_angstrom_from_the_semiconductors": 38, "structure_from_the_learned_potential": {"lattice_angstrom": [[0.0, 5.448, 0.0], [-9.436, 0.0, 0.0], [-2.565, 0.393, 39.301]], "species": ["Pt", "Pt", "Pt", "Pt", "Si", "Si", "Pt", "Pt", "Pt", "Pt", "Pt", "Pt", "Si", "Si", "N", "N", "N", "N", "N", "N", "Ga", "Ga", "Ga", "Ga", "Ga", "Ga", "N", "N", "N", "N", "N", "N", "Al", "Al", "Al", "Al", "Al", "Al", "N", "N", "N", "N", "N", "N", "Ga", "Ga", "Ga", "Ga", "Ga", "Ga", "N", "N", "N", "N", "N", "N", "Al", "Al", "Al", "Al", "Al", "Al", "N", "N", "N", "N", "N", "N", "Ga", "Ga", "Ga", "Ga", "Ga", "Ga", "N", "N", "N", "N", "N", "N", "Al", "Al", "Al", "Al", "Al", "Al", "N", "N", "N", "N", "N", "N", "Ga", "Ga", "Ga", "Ga", "Ga", "Ga", "N", "N", "N", "N", "N", "N", "Al", "Al", "Al", "Al", "Al", "Al", "N", "N", "N", "N", "N", "N", "Ga", "Ga", "Ga", "Ga", "Ga", "Ga", "Pt", "Pt", "Pt", "Pt", "Pt", "Pt", "Si", "Si", "Pt", "Pt", "Pt", "Pt", "Pt", "Pt", "Si", "Si", "Pt", "Pt", "Si", "Si", "Pt", "Pt", "Pt", "Pt", "Pt", "Pt", "Pt", "Pt", "Si", "Si", "Pt", "Pt", "Pt", "Pt", "Si", "Si", "Pt", "Pt", "Pt", "Pt"], "cartesian_positions_angstrom": [[-3.564, 2.622, -15.024], [-8.286, 0.129, -15.015], [-6.2, 3.751, -14.799], [-1.48, 4.444, -14.789], [-8.231, 2.478, -14.707], [-3.509, 0.274, -14.715], [-1.03, 1.784, -13.948], [-5.751, 0.956, -13.952], [-7.434, 2.917, -12.533], [-2.734, 5.286, -12.531], [-4.411, 2.865, -12.536], [-9.14, 5.296, -12.528], [-2.082, 2.983, -12.295], [-6.808, 5.222, -12.296], [-1.604, 2.754, -10.598], [-6.333, 5.416, -10.593], [-7.853, 2.725, -10.474], [-3.134, 0.012, -10.464], [-4.709, 2.722, -10.458], [-9.425, 5.422, -10.447], [-0.004, 1.812, -9.947], [-4.715, 4.543, -9.901], [-6.285, 1.805, -9.892], [-3.161, 1.808, -9.832], [-1.568, 4.56, -9.821], [-7.89, 4.51, -9.775], [-0.01, 1.822, -7.94], [-4.727, 4.55, -7.919], [-6.287, 1.8, -7.916], [-3.135, 1.818, -7.884], [-1.57, 4.532, -7.877], [-7.856, 4.539, -7.852], [-4.721, 2.729, -7.331], [-7.866, 2.707, -7.325], [-0.002, 0.012, -7.314], [-3.151, 5.445, -7.317], [-1.564, 2.719, -7.308], [-6.281, 0.002, -7.302], [-6.289, 5.449, -5.419], [-7.866, 2.718, -5.433], [-3.149, 5.447, -5.428], [-4.722, 2.726, -5.436], [-0.002, 0.005, -5.426], [-1.571, 2.723, -5.422], [-7.865, 4.538, -4.762], [-9.436, 1.817, -4.752], [-4.718, 4.539, -4.755], [-6.291, 1.818, -4.757], [-1.574, 4.542, -4.758], [-3.148, 1.817, -4.76], [-7.864, 4.54, -2.798], [-9.436, 1.816, -2.798], [-4.718, 4.54, -2.798], [-6.291, 1.816, -2.798], [-1.573, 4.54, -2.798], [-3.145, 1.816, -2.798], [-6.291, 5.448, -2.226], [-7.864, 2.724, -2.226], [-3.145, 5.448, -2.226], [-4.718, 2.724, -2.226], [0.0, 0.0, -2.226], [-1.573, 2.724, -2.226], [-6.291, 5.448, -0.334], [-7.864, 2.724, -0.334], [-3.145, 5.448, -0.334], [-4.718, 2.724, -0.334], [0.0, 0.0, -0.334], [-1.573, 2.724, -0.334], [-7.864, 4.54, 0.334], [-9.436, 1.816, 0.334], [-4.718, 4.54, 0.334], [-6.291, 1.816, 0.334], [-1.573, 4.54, 0.334], [-3.145, 1.816, 0.334], [-7.864, 4.54, 2.3], [-9.436, 1.816, 2.3], [-4.718, 4.54, 2.3], [-6.291, 1.816, 2.3], [-1.573, 4.54, 2.3], [-3.145, 1.816, 2.3], [-6.291, 5.448, 2.872], [-7.864, 2.724, 2.872], [-3.145, 5.448, 2.872], [-4.718, 2.724, 2.872], [0.0, 0.0, 2.872], [-1.573, 2.724, 2.872], [-6.293, 5.45, 4.769], [-7.862, 2.726, 4.77], [-3.148, 5.449, 4.77], [-4.722, 2.725, 4.764], [0.002, 0.0, 4.763], [-1.573, 2.724, 4.769], [-7.865, 4.543, 5.434], [-9.433, 1.813, 5.427], [-4.723, 4.538, 5.429], [-6.289, 1.817, 5.435], [-1.569, 4.544, 5.423], [-3.151, 1.82, 5.425], [-9.43, 1.809, 7.391], [-3.154, 1.822, 7.392], [-1.564, 4.546, 7.387], [-4.725, 4.535, 7.395], [-7.865, 4.544, 7.401], [-6.285, 1.817, 7.405], [-3.149, -0.002, 7.934], [-1.567, 2.725, 7.932], [-7.861, 2.726, 7.962], [-6.293, 0.001, 7.973], [-9.432, 0.001, 7.987], [-4.722, 2.729, 7.988], [-3.151, -0.006, 9.817], [-1.566, 2.72, 9.815], [-7.86, 2.726, 9.85], [-6.294, 0.005, 9.873], [-9.434, -0.001, 9.908], [-4.719, 2.737, 9.917], [-1.596, 4.524, 10.523], [-3.119, 1.798, 10.48], [-4.71, 4.581, 10.561], [-7.852, 4.522, 10.586], [-9.434, 1.841, 10.542], [-6.313, 1.816, 10.582], [-2.073, 4.227, 12.932], [-2.648, 1.531, 12.94], [-4.777, 5.105, 13.094], [-7.449, 4.346, 13.075], [-9.49, 2.33, 13.02], [-6.689, 1.627, 13.05], [-0.101, 5.432, 13.32], [-4.678, 2.77, 13.231], [-8.132, 0.548, 15.274], [-3.396, 2.996, 15.253], [-6.037, 4.051, 15.524], [-1.351, 4.999, 15.54], [-5.549, 1.355, 15.877], [-0.828, 2.22, 15.887], [-3.432, 0.548, 15.072], [-8.045, 2.9, 15.039], [-8.505, 4.041, 17.18], [-3.796, 4.915, 17.226], [-1.538, 3.589, 17.712], [-6.278, 5.392, 17.695], [-3.424, 2.172, 17.917], [-8.146, 1.362, 17.928], [-6.013, 3.079, 18.141], [-1.296, 0.458, 18.164], [-0.179, 3.144, 19.637], [-4.905, 0.394, 19.632], [-2.726, 4.166, 19.982], [-7.446, 4.815, 19.968], [-4.595, 2.698, 20.045], [-9.313, 0.836, 20.064], [-7.088, 2.105, 20.555], [-2.381, 1.43, 20.565], [-5.254, 4.106, 21.818], [-0.539, 4.87, 21.828], [-7.589, 3.457, 22.432], [-2.874, 5.519, 22.439], [-0.125, 2.168, 22.337], [-4.844, 1.359, 22.332], [-2.731, 3.188, 22.704], [-7.446, 0.34, 22.694]]}, "structure_relaxed_in_r2scan": {"lattice_angstrom": [[0.0, 5.448, 0.0], [-9.436, 0.0, 0.0], [-2.584, 0.387, 39.27]], "species": ["Pt", "Pt", "Pt", "Pt", "Si", "Si", "Pt", "Pt", "Pt", "Pt", "Pt", "Pt", "Si", "Si", "N", "N", "N", "N", "N", "N", "Ga", "Ga", "Ga", "Ga", "Ga", "Ga", "N", "N", "N", "N", "N", "N", "Al", "Al", "Al", "Al", "Al", "Al", "N", "N", "N", "N", "N", "N", "Ga", "Ga", "Ga", "Ga", "Ga", "Ga", "N", "N", "N", "N", "N", "N", "Al", "Al", "Al", "Al", "Al", "Al", "N", "N", "N", "N", "N", "N", "Ga", "Ga", "Ga", "Ga", "Ga", "Ga", "N", "N", "N", "N", "N", "N", "Al", "Al", "Al", "Al", "Al", "Al", "N", "N", "N", "N", "N", "N", "Ga", "Ga", "Ga", "Ga", "Ga", "Ga", "N", "N", "N", "N", "N", "N", "Al", "Al", "Al", "Al", "Al", "Al", "N", "N", "N", "N", "N", "N", "Ga", "Ga", "Ga", "Ga", "Ga", "Ga", "Pt", "Pt", "Pt", "Pt", "Pt", "Pt", "Si", "Si", "Pt", "Pt", "Pt", "Pt", "Pt", "Pt", "Si", "Si", "Pt", "Pt", "Si", "Si", "Pt", "Pt", "Pt", "Pt", "Pt", "Pt", "Pt", "Pt", "Si", "Si", "Pt", "Pt", "Pt", "Pt", "Si", "Si", "Pt", "Pt", "Pt", "Pt"], "cartesian_positions_angstrom": [[-3.616, 2.658, -15.046], [-8.339, 0.081, -15.042], [-6.242, 3.747, -14.791], [-1.53, 4.443, -14.782], [-8.222, 2.404, -14.666], [-3.506, 0.336, -14.67], [-1.07, 1.785, -13.972], [-5.796, 0.951, -13.985], [-7.44, 2.907, -12.508], [-2.738, 5.294, -12.501], [-4.403, 2.808, -12.535], [-9.132, 5.352, -12.529], [-2.093, 2.989, -12.303], [-6.816, 5.22, -12.301], [-1.606, 2.76, -10.602], [-6.335, 5.413, -10.598], [-7.849, 2.732, -10.45], [-3.134, 0.012, -10.442], [-4.706, 2.721, -10.443], [-9.421, 5.43, -10.432], [-0.004, 1.818, -9.946], [-4.717, 4.539, -9.9], [-6.282, 1.803, -9.89], [-3.157, 1.812, -9.828], [-1.562, 4.563, -9.82], [-7.889, 4.518, -9.768], [-0.012, 1.826, -7.934], [-4.729, 4.55, -7.913], [-6.286, 1.798, -7.909], [-3.132, 1.82, -7.876], [-1.569, 4.532, -7.872], [-7.854, 4.542, -7.843], [-4.721, 2.729, -7.331], [-7.865, 2.708, -7.325], [-0.002, 0.015, -7.314], [-3.151, 5.445, -7.318], [-1.563, 2.721, -7.302], [-6.28, 0.001, -7.296], [-6.288, 5.449, -5.412], [-7.864, 2.718, -5.43], [-3.148, 5.447, -5.426], [-4.72, 2.726, -5.434], [-0.001, 0.006, -5.424], [-1.57, 2.723, -5.415], [-7.865, 4.537, -4.763], [-9.434, 1.816, -4.752], [-4.717, 4.538, -4.756], [-6.29, 1.818, -4.758], [-1.573, 4.542, -4.759], [-3.148, 1.816, -4.761], [-7.864, 4.54, -2.798], [-9.436, 1.816, -2.798], [-4.718, 4.54, -2.798], [-6.291, 1.816, -2.798], [-1.573, 4.54, -2.798], [-3.145, 1.816, -2.798], [-6.291, 5.448, -2.226], [-7.864, 2.724, -2.226], [-3.145, 5.448, -2.226], [-4.718, 2.724, -2.226], [0.0, 0.0, -2.226], [-1.573, 2.724, -2.226], [-6.291, 5.448, -0.334], [-7.864, 2.724, -0.334], [-3.145, 5.448, -0.334], [-4.718, 2.724, -0.334], [0.0, 0.0, -0.334], [-1.573, 2.724, -0.334], [-7.864, 4.54, 0.334], [-9.436, 1.816, 0.334], [-4.718, 4.54, 0.334], [-6.291, 1.816, 0.334], [-1.573, 4.54, 0.334], [-3.145, 1.816, 0.334], [-7.864, 4.54, 2.3], [-9.436, 1.816, 2.3], [-4.718, 4.54, 2.3], [-6.291, 1.816, 2.3], [-1.573, 4.54, 2.3], [-3.145, 1.816, 2.3], [-6.291, 5.448, 2.872], [-7.864, 2.724, 2.872], [-3.145, 5.448, 2.872], [-4.718, 2.724, 2.872], [0.0, 0.0, 2.872], [-1.573, 2.724, 2.872], [-6.294, 5.451, 4.768], [-7.863, 2.727, 4.768], [-3.149, 5.449, 4.767], [-4.723, 2.726, 4.761], [0.002, 0.001, 4.76], [-1.573, 2.725, 4.768], [-7.867, 4.542, 5.433], [-9.434, 1.813, 5.425], [-4.725, 4.538, 5.426], [-6.291, 1.819, 5.434], [-1.569, 4.546, 5.421], [-3.154, 1.821, 5.422], [-9.434, 1.811, 7.385], [-3.161, 1.826, 7.385], [-1.569, 4.552, 7.381], [-4.73, 4.536, 7.388], [-7.871, 4.545, 7.398], [-6.29, 1.822, 7.399], [-3.155, 0.001, 7.931], [-1.573, 2.728, 7.924], [-7.867, 2.727, 7.966], [-6.297, 0.004, 7.968], [-9.437, 0.005, 7.991], [-4.727, 2.732, 7.994], [-3.162, 0.001, 9.811], [-1.573, 2.729, 9.799], [-7.872, 2.727, 9.854], [-6.301, 0.009, 9.859], [-9.441, 0.008, 9.914], [-4.727, 2.741, 9.924], [-1.605, 4.531, 10.511], [-3.124, 1.806, 10.48], [-4.72, 4.589, 10.572], [-7.856, 4.528, 10.58], [-9.451, 1.85, 10.555], [-6.321, 1.815, 10.585], [-2.056, 4.194, 12.926], [-2.608, 1.51, 12.926], [-4.744, 5.084, 13.099], [-7.442, 4.37, 13.071], [-9.463, 2.316, 13.035], [-6.633, 1.636, 13.061], [-0.112, 5.425, 13.319], [-4.629, 2.762, 13.231], [-8.106, 0.558, 15.253], [-3.355, 2.956, 15.258], [-6.012, 4.059, 15.509], [-1.352, 5.02, 15.51], [-5.534, 1.357, 15.922], [-0.794, 2.233, 15.915], [-3.453, 0.524, 15.079], [-8.023, 2.91, 15.042], [-8.481, 4.07, 17.186], [-3.768, 4.859, 17.232], [-1.547, 3.58, 17.716], [-6.28, 5.385, 17.705], [-3.401, 2.126, 17.915], [-8.129, 1.384, 17.894], [-5.988, 3.093, 18.14], [-1.267, 0.418, 18.149], [-0.168, 3.133, 19.622], [-4.893, 0.39, 19.619], [-2.722, 4.155, 20.005], [-7.441, 4.812, 19.976], [-4.574, 2.675, 20.031], [-9.293, 0.844, 20.039], [-7.074, 2.096, 20.552], [-2.35, 1.428, 20.565], [-5.262, 4.09, 21.794], [-0.539, 4.872, 21.8], [-7.643, 3.487, 22.37], [-2.928, 5.474, 22.371], [-0.143, 2.16, 22.363], [-4.861, 1.355, 22.355], [-2.752, 3.172, 22.722], [-7.464, 0.342, 22.708]]}}, {"contact_face": "(110)", "contact_strains_percent": [-0.2, -1.7], "area_angstrom2": 51.4, "formula": "Al24Ga30N54Pt35Si12", "electron_barrier_eV": 2.32, "hole_barrier_eV": 1.87, "interface_energy_J_per_m2": 1.2, "rough_electron_barrier_at_the_opposite_face_eV": 1.86, "k_mesh": [6, 4, 1], "largest_force_eV_per_angstrom": 0.077, "relaxation_settled": true, "thickest_mixed_layer_angstrom": 0.0, "contact_atoms": 47, "contact_atoms_over_3.6_angstrom_from_the_semiconductors": 32, "structure_from_the_learned_potential": {"lattice_angstrom": [[0.0, 5.448, 0.0], [-9.436, 0.0, 0.0], [-3.747, -2.082, 37.168]], "species": ["Si", "Pt", "Pt", "Pt", "Pt", "Pt", "Si", "Pt", "Pt", "Pt", "Pt", "Pt", "Si", "Si", "N", "N", "N", "N", "N", "N", "Ga", "Ga", "Ga", "Ga", "Ga", "Ga", "N", "N", "N", "N", "N", "N", "Al", "Al", "Al", "Al", "Al", "Al", "N", "N", "N", "N", "N", "N", "Ga", "Ga", "Ga", "Ga", "Ga", "Ga", "N", "N", "N", "N", "N", "N", "Al", "Al", "Al", "Al", "Al", "Al", "N", "N", "N", "N", "N", "N", "Ga", "Ga", "Ga", "Ga", "Ga", "Ga", "N", "N", "N", "N", "N", "N", "Al", "Al", "Al", "Al", "Al", "Al", "N", "N", "N", "N", "N", "N", "Ga", "Ga", "Ga", "Ga", "Ga", "Ga", "N", "N", "N", "N", "N", "N", "Al", "Al", "Al", "Al", "Al", "Al", "N", "N", "N", "N", "N", "N", "Ga", "Ga", "Ga", "Ga", "Ga", "Ga", "Pt", "Pt", "Si", "Pt", "Pt", "Pt", "Pt", "Si", "Si", "Pt", "Pt", "Pt", "Pt", "Pt", "Si", "Pt", "Pt", "Si", "Pt", "Pt", "Pt", "Pt", "Si", "Pt", "Pt", "Si", "Pt", "Pt", "Pt", "Pt", "Si", "Pt", "Pt"], "cartesian_positions_angstrom": [[-7.584, 4.992, -15.447], [-0.316, 3.839, -14.936], [-3.098, 4.324, -14.841], [-1.194, 1.085, -14.885], [-7.976, 1.748, -14.637], [-5.468, 0.632, -14.411], [-3.242, 2.019, -14.151], [-7.405, 4.156, -13.281], [-0.082, 0.245, -12.575], [-4.87, 2.815, -12.587], [-1.465, 3.04, -12.572], [-3.256, 0.164, -12.518], [-8.618, 2.395, -12.328], [-5.546, 5.138, -12.256], [-7.958, 2.64, -10.65], [-6.179, 5.416, -10.612], [-9.407, 0.007, -10.476], [-4.752, 2.755, -10.464], [-1.585, 2.758, -10.465], [-3.126, 0.038, -10.408], [-7.838, 4.508, -9.984], [-6.311, 1.802, -9.947], [-1.551, 4.561, -9.858], [-3.161, 1.854, -9.867], [-0.076, 1.788, -9.775], [-4.639, 4.525, -9.743], [-7.844, 4.523, -7.983], [-6.311, 1.802, -7.962], [-1.564, 4.546, -7.879], [-3.151, 1.829, -7.881], [-0.005, 1.817, -7.858], [-4.715, 4.542, -7.836], [-9.422, 5.432, -7.324], [-7.858, 2.725, -7.332], [-6.303, 5.446, -7.329], [-4.73, 2.708, -7.312], [-3.127, 0.015, -7.295], [-1.586, 2.736, -7.294], [-6.3, 5.452, -5.44], [-7.86, 2.729, -5.443], [-3.144, 5.451, -5.411], [-4.731, 2.718, -5.426], [0.012, -0.005, -5.434], [-1.574, 2.726, -5.411], [-7.86, 4.538, -4.753], [-9.433, 1.815, -4.762], [-4.722, 4.54, -4.762], [-6.298, 1.814, -4.754], [-1.567, 4.544, -4.753], [-3.15, 1.82, -4.75], [-7.864, 4.54, -2.798], [-9.436, 1.816, -2.798], [-4.718, 4.54, -2.798], [-6.291, 1.816, -2.798], [-1.573, 4.54, -2.798], [-3.145, 1.816, -2.798], [-6.291, 5.448, -2.226], [-7.864, 2.724, -2.226], [-3.145, 5.448, -2.226], [-4.718, 2.724, -2.226], [0.0, 0.0, -2.226], [-1.573, 2.724, -2.226], [-6.291, 5.448, -0.334], [-7.864, 2.724, -0.334], [-3.145, 5.448, -0.334], [-4.718, 2.724, -0.334], [0.0, 0.0, -0.334], [-1.573, 2.724, -0.334], [-7.864, 4.54, 0.334], [-9.436, 1.816, 0.334], [-4.718, 4.54, 0.334], [-6.291, 1.816, 0.334], [-1.573, 4.54, 0.334], [-3.145, 1.816, 0.334], [-7.864, 4.54, 2.3], [-9.436, 1.816, 2.3], [-4.718, 4.54, 2.3], [-6.291, 1.816, 2.3], [-1.573, 4.54, 2.3], [-3.145, 1.816, 2.3], [-6.291, 5.448, 2.872], [-7.864, 2.724, 2.872], [-3.145, 5.448, 2.872], [-4.718, 2.724, 2.872], [0.0, 0.0, 2.872], [-1.573, 2.724, 2.872], [-6.294, 5.449, 4.769], [-7.865, 2.726, 4.769], [-3.148, 5.449, 4.768], [-4.721, 2.725, 4.764], [0.0, 0.001, 4.762], [-1.572, 2.725, 4.77], [-7.868, 4.542, 5.436], [-9.434, 1.813, 5.432], [-4.721, 4.539, 5.429], [-6.291, 1.818, 5.432], [-1.57, 4.545, 5.428], [-3.15, 1.819, 5.428], [-1.564, 4.548, 7.39], [-4.722, 4.536, 7.393], [-3.151, 1.819, 7.393], [-9.43, 1.809, 7.396], [-6.29, 1.819, 7.397], [-7.872, 4.542, 7.402], [-1.567, 2.728, 7.939], [-3.146, 5.445, 7.947], [-6.296, 0.0, 7.959], [-7.864, 2.727, 7.97], [-4.722, 2.725, 7.977], [-9.436, 0.002, 8.001], [-1.562, 2.734, 9.816], [-3.148, 5.44, 9.838], [-6.297, -0.001, 9.847], [-7.862, 2.73, 9.862], [-4.722, 2.726, 9.895], [-0.006, 0.002, 9.928], [-3.112, 1.811, 10.488], [-4.726, 4.566, 10.54], [-6.312, 1.8, 10.553], [-1.598, 4.52, 10.555], [-0.007, 1.847, 10.568], [-7.845, 4.534, 10.591], [-2.587, 1.54, 12.896], [-9.399, 2.342, 13.01], [-4.619, 2.702, 13.11], [-4.632, 5.022, 13.033], [-6.705, 1.627, 13.038], [-2.006, 4.232, 13.032], [-7.46, 4.313, 13.07], [-0.04, 0.027, 13.369], [-6.144, 0.056, 14.97], [-4.166, 1.518, 15.175], [-1.549, 0.506, 15.298], [-8.247, 1.083, 15.448], [-9.204, 3.811, 15.469], [-6.367, 3.228, 15.48], [-1.884, 2.78, 15.81], [-3.771, 4.271, 15.774], [-5.938, 1.026, 17.232], [-7.844, 2.711, 17.327], [-0.561, 1.672, 17.705], [-3.369, 2.23, 17.735], [-8.185, 4.988, 17.864], [-1.551, 4.434, 17.697], [-3.73, 5.368, 17.981], [-5.669, 3.791, 18.239], [-7.536, 1.781, 19.525], [-0.053, 0.177, 19.764], [-2.216, 1.119, 20.054], [-5.056, 0.565, 19.91], [-0.351, 3.306, 19.968], [-3.259, 3.874, 19.986], [-5.449, 2.881, 20.464], [-7.345, 4.592, 20.715], [-9.355, 1.233, 21.911]]}, "structure_relaxed_in_r2scan": {"lattice_angstrom": [[0.0, 5.448, 0.0], [-9.436, 0.0, 0.0], [-3.68, -2.128, 37.161]], "species": ["Si", "Pt", "Pt", "Pt", "Pt", "Pt", "Si", "Pt", "Pt", "Pt", "Pt", "Pt", "Si", "Si", "N", "N", "N", "N", "N", "N", "Ga", "Ga", "Ga", "Ga", "Ga", "Ga", "N", "N", "N", "N", "N", "N", "Al", "Al", "Al", "Al", "Al", "Al", "N", "N", "N", "N", "N", "N", "Ga", "Ga", "Ga", "Ga", "Ga", "Ga", "N", "N", "N", "N", "N", "N", "Al", "Al", "Al", "Al", "Al", "Al", "N", "N", "N", "N", "N", "N", "Ga", "Ga", "Ga", "Ga", "Ga", "Ga", "N", "N", "N", "N", "N", "N", "Al", "Al", "Al", "Al", "Al", "Al", "N", "N", "N", "N", "N", "N", "Ga", "Ga", "Ga", "Ga", "Ga", "Ga", "N", "N", "N", "N", "N", "N", "Al", "Al", "Al", "Al", "Al", "Al", "N", "N", "N", "N", "N", "N", "Ga", "Ga", "Ga", "Ga", "Ga", "Ga", "Pt", "Pt", "Si", "Pt", "Pt", "Pt", "Pt", "Si", "Si", "Pt", "Pt", "Pt", "Pt", "Pt", "Si", "Pt", "Pt", "Si", "Pt", "Pt", "Pt", "Pt", "Si", "Pt", "Pt", "Si", "Pt", "Pt", "Pt", "Pt", "Si", "Pt", "Pt"], "cartesian_positions_angstrom": [[-7.566, 4.993, -15.451], [-0.312, 3.894, -14.93], [-3.095, 4.384, -14.77], [-1.215, 1.142, -14.853], [-7.973, 1.759, -14.637], [-5.459, 0.6, -14.438], [-3.298, 2.083, -14.194], [-7.354, 4.135, -13.299], [-0.062, 0.217, -12.568], [-4.921, 2.81, -12.561], [-1.446, 3.087, -12.563], [-3.262, 0.321, -12.485], [-8.608, 2.386, -12.337], [-5.52, 5.148, -12.248], [-7.969, 2.627, -10.64], [-6.168, 5.413, -10.604], [-9.401, 0.004, -10.47], [-4.756, 2.75, -10.445], [-1.586, 2.751, -10.461], [-3.12, 0.028, -10.377], [-7.833, 4.5, -9.994], [-6.316, 1.797, -9.94], [-1.546, 4.554, -9.859], [-3.161, 1.85, -9.861], [-0.078, 1.784, -9.776], [-4.634, 4.519, -9.739], [-7.842, 4.518, -7.982], [-6.313, 1.798, -7.953], [-1.561, 4.543, -7.87], [-3.151, 1.831, -7.87], [-0.007, 1.813, -7.853], [-4.715, 4.539, -7.827], [-9.419, 5.428, -7.326], [-7.86, 2.722, -7.333], [-6.304, 5.442, -7.328], [-4.732, 2.707, -7.311], [-3.126, 0.014, -7.298], [-1.585, 2.735, -7.292], [-6.298, 5.45, -5.435], [-7.86, 2.727, -5.439], [-3.142, 5.448, -5.41], [-4.73, 2.716, -5.422], [0.014, -0.007, -5.432], [-1.574, 2.723, -5.407], [-7.86, 4.536, -4.753], [-9.432, 1.812, -4.763], [-4.721, 4.539, -4.764], [-6.298, 1.813, -4.754], [-1.566, 4.542, -4.755], [-3.15, 1.816, -4.752], [-7.864, 4.54, -2.798], [-9.436, 1.816, -2.798], [-4.718, 4.54, -2.798], [-6.291, 1.816, -2.798], [-1.573, 4.54, -2.798], [-3.145, 1.816, -2.798], [-6.291, 5.448, -2.226], [-7.864, 2.724, -2.226], [-3.145, 5.448, -2.226], [-4.718, 2.724, -2.226], [0.0, 0.0, -2.226], [-1.573, 2.724, -2.226], [-6.291, 5.448, -0.334], [-7.864, 2.724, -0.334], [-3.145, 5.448, -0.334], [-4.718, 2.724, -0.334], [0.0, 0.0, -0.334], [-1.573, 2.724, -0.334], [-7.864, 4.54, 0.334], [-9.436, 1.816, 0.334], [-4.718, 4.54, 0.334], [-6.291, 1.816, 0.334], [-1.573, 4.54, 0.334], [-3.145, 1.816, 0.334], [-7.864, 4.54, 2.3], [-9.436, 1.816, 2.3], [-4.718, 4.54, 2.3], [-6.291, 1.816, 2.3], [-1.573, 4.54, 2.3], [-3.145, 1.816, 2.3], [-6.291, 5.448, 2.872], [-7.864, 2.724, 2.872], [-3.145, 5.448, 2.872], [-4.718, 2.724, 2.872], [0.0, 0.0, 2.872], [-1.573, 2.724, 2.872], [-6.294, 5.452, 4.767], [-7.863, 2.728, 4.767], [-3.147, 5.45, 4.766], [-4.722, 2.727, 4.761], [0.002, 0.003, 4.759], [-1.572, 2.726, 4.767], [-7.868, 4.544, 5.434], [-9.432, 1.814, 5.429], [-4.723, 4.54, 5.427], [-6.291, 1.82, 5.434], [-1.567, 4.548, 5.424], [-3.151, 1.822, 5.424], [-1.564, 4.555, 7.383], [-4.726, 4.54, 7.388], [-3.155, 1.827, 7.385], [-9.43, 1.813, 7.39], [-6.29, 1.823, 7.397], [-7.872, 4.549, 7.398], [-1.568, 2.733, 7.93], [-3.148, 5.452, 7.937], [-6.297, 0.005, 7.967], [-7.865, 2.733, 7.97], [-4.725, 2.732, 7.985], [-9.435, 0.008, 8.002], [-1.564, 2.74, 9.801], [-3.151, 5.448, 9.819], [-6.3, 0.005, 9.855], [-7.864, 2.738, 9.857], [-4.724, 2.735, 9.903], [-0.002, 0.012, 9.929], [-3.114, 1.815, 10.482], [-4.723, 4.578, 10.549], [-6.315, 1.808, 10.562], [-1.6, 4.53, 10.527], [-0.01, 1.859, 10.564], [-7.848, 4.538, 10.604], [-2.593, 1.532, 12.887], [-9.422, 2.36, 13.007], [-4.594, 2.708, 13.13], [-4.647, 5.021, 13.044], [-6.693, 1.672, 13.051], [-2.031, 4.237, 12.974], [-7.514, 4.35, 13.104], [-0.102, 0.052, 13.39], [-6.16, 0.062, 14.966], [-4.186, 1.502, 15.196], [-1.598, 0.47, 15.316], [-8.262, 1.076, 15.4], [-9.252, 3.787, 15.487], [-6.403, 3.236, 15.489], [-1.914, 2.753, 15.88], [-3.803, 4.245, 15.792], [-5.94, 1.032, 17.24], [-7.844, 2.688, 17.347], [-0.555, 1.667, 17.683], [-3.405, 2.204, 17.776], [-8.176, 4.983, 17.822], [-1.555, 4.421, 17.749], [-3.735, 5.325, 17.989], [-5.685, 3.797, 18.277], [-7.475, 1.734, 19.528], [-0.016, 0.137, 19.735], [-2.162, 1.088, 20.039], [-4.997, 0.555, 19.924], [-0.289, 3.26, 19.951], [-3.222, 3.843, 20.03], [-5.407, 2.862, 20.497], [-7.29, 4.549, 20.693], [-9.226, 1.169, 21.88]]}}], "notes_on_the_results": {"notes": ["the search could add or remove atoms at the chemical potentials given, as if from a reservoir, and the interface energy includes what that gained; had the two crystals been their only source, with pure elements left over or the alloy's proportions shifted, the same cells would give 1.22 J/m², or less if those elements reacted in turn"]}, "run_times": ["structure search with the learned potential PET-MAD, 2 runs (155 to 162 atoms): 704 to 788 s each on 16 vCPUs (AMD EPYC).", "r²SCAN relaxation in our DFT code, 2 runs (155 to 162 atoms): 407 to 754 s each on 16 vCPUs (Intel Xeon).", "r²SCAN single point in our DFT code (162 atoms): 2,069 s on 16 vCPUs (Intel Xeon).", "r²SCAN single point in our DFT code (155 atoms): 368 s on 16 vCPUs (Intel Xeon)."]}